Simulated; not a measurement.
{"formula": "RbNbWO6", "space_group": "Imma", "property": "relaxed structure and formation energy", "method": {"name": "r²SCAN", "program": "dft", "known_error": "On oxides and halides in our tests, it missed measured formation enthalpies by 0.07 eV per atom and volumes by 1% on average. Its competing phases and elements may have used any of our builds. Put on one zero, their energies agreed within 0.13 meV per atom in nine of ten, but about one magnetic run in fifty ended in another state."}, "notes": ["A learned potential took the relaxation's first steps, and DFT finished it. No distortion of lower symmetry was looked for, except any that an order of spins or orbitals brings, so the crystal may be unstable against one.", "The values with spin–orbit coupling rest on a further run, with no atom moved. All the others leave it out.", "The hull is built from a list of measured and predicted phases of these elements, in the same method. Most of those were relaxed by a learned potential and then loosely by DFT, which in a few left the potential's cell as it was.", "In our tests the cohesive energies of 22 transition metals missed by 0.4 eV per atom on average, and a compound carries its elements' errors in proportion.", "A label such as O1 counts that element's sites, in the structure's order.", "The formation energy is relative to bcc Rb, bcc Nb, bcc W and O₂ molecules.", "The relaxed crystal is itself among the listed phases, one from the Materials Project.", "In a wide-gap oxide of Ti, V, Nb, Ta, Mo or W, the gap in r²SCAN is typically 0 to 15% below the measured edge of absorption, by our tests.", "With spin–orbit coupling a gap in r²SCAN is usually too narrow, so it needn't be nearer the real one than the gap without."], "values": {"formation_energy_eV_per_atom": -2.604, "energy_above_hull_meV_per_atom": 13, "cohesive_energy_eV_per_atom": 6.18, "band_gap_eV": 3.14, "gap_is_direct": false, "least_direct_gap_eV": 3.39, "density_g_per_cm3": 5.46, "volume_Å3_per_atom": 15.48, "magnetic_order": "none", "formation_energy_with_spin_orbit_eV_per_atom": -2.598, "band_gap_with_spin_orbit_eV": 3.02, "least_direct_gap_with_spin_orbit_eV": 3.29, "dimensions_of_bonding": 3, "is_polar": false, "nearest_neighbours_Å": {"W–O": 1.9, "Nb–O": 1.96, "Rb–O": 3.14}, "neighbours": {"Rb": "18 O at 3.14 to 3.77 Å", "Nb": "6 O (2 at 1.96 and 4 at 1.98 Å) [NbO₆ octahedron]", "W": "6 O (4 at 1.90 and 2 at 1.92 Å) [WO₆ octahedron]", "O1": "2 W at 1.92 Å (143° apart) and 1 Rb at 3.38 Å", "O2": "2 Nb at 1.96 Å (140° apart) and 3 Rb (1 at 3.14 and 2 at 3.72 Å)", "O3": "1 W at 1.90 Å, 1 Nb at 1.98 Å (W–O–Nb 142°) and 3 Rb (1 at 3.25, 1 at 3.68 and 1 at 3.77 Å)"}, "shortest_distances_of_other_pairs_Å": {"W–W": 3.65, "Nb–W": 3.67, "Nb–Nb": 3.68}, "lowest_mixture_of_other_formulas": [{"formula": "RbNb5O13", "space_group": "Pbcm", "share_of_atoms": 0.422, "formation_energy_eV_per_atom": -2.875, "structure_is_by_analogy": true}, {"formula": "Rb2W2O7", "space_group": "P2_1/c", "share_of_atoms": 0.367, "formation_energy_eV_per_atom": -2.39, "structure_is_from": "the Materials Project"}, {"formula": "Rb2W4O13", "space_group": "P1", "share_of_atoms": 0.211, "formation_energy_eV_per_atom": -2.375, "structure_is_by_analogy": true}], "energy_above_that_mixture_meV_per_atom": -13}, "structure": {"cell": {"a": 7.293, "b": 7.354, "c": 10.388}, "sites": [["Rb", "4e", 0, 0.25, 0.6334], ["Nb", "4a", 0, 0, 0], ["W", "4c", 0.25, 0.25, 0.25], ["O", "4e", 0, 0.25, 0.3079], ["O", "4e", 0, 0.25, 0.9356], ["O", "16j", 0.1905, 0.0676, 0.1276]], "relaxed_in": "r²SCAN", "before_relaxation": {"source": "a calculated one from the Materials Project", "space_group": "Imma", "cell": {"a": 7.412, "b": 7.481, "c": 10.56}, "sites": [["Rb", "4e", 0, 0.25, 0.6261], ["Nb", "4a", 0, 0, 0], ["W", "4c", 0.25, 0.25, 0.25], ["O", "4e", 0, 0.25, 0.309], ["O", "4e", 0, 0.25, 0.9363], ["O", "16j", 0.1904, 0.0675, 0.1272]]}}, "notes_on_the_results": {"notes": ["Through its 6 O, Nb shares corners with 2 Nb (Nb–O–Nb 140°) and 4 W. Through its 6 O, W shares corners with 4 Nb and 2 W (W–O–W 143°). That count leaves out Rb.", "The crystal lies 13 meV per atom above another structure of this formula, one from our own calculations in space group Cc. That structure has a formation energy of −2.617 eV per atom and 15.7 Å³ per atom, and is listed with 18 atoms in its primitive cell. On its own mesh of k-points, that structure's gap is 3.6 eV in r²SCAN.", "No moments survive from a start with parallel spins.", "The band gap is indirect, from a point near k = (0, 0.68, 0) to Γ. The least direct gap lies at a point near k = (0.25, 0, 1). Here k is in the reciprocal axes of the conventional cell."]}, "run_times": {"relaxation_and_ground_state": ["The learned potential PET-MAD, first guess at the structure, which DFT may not use (18 atoms): 14 s on 4 vCPUs (AMD EPYC).", "r²SCAN single point, 3 runs (18 atoms): from 3 s (3×3×3 k-mesh) to 18 s (5×5×5 k-mesh) on 4 vCPUs, summing to 33 s.", "r²SCAN relaxation (18 atoms, 45 k-points, 4 steps): 19 s on 4 vCPUs (AMD EPYC 7R32).", "r²SCAN single point with band energies, 2 runs (18 atoms, 45 k-points): 10 s (bands at 25 k-points) and 20 s (bands at 55 k-points) on 4 vCPUs.", "r²SCAN+SOC single point with band energies (18 atoms, 3×3×3 k-mesh, bands at 11 k-points): 19 s on 4 vCPUs (Intel Xeon 6975P-C).", "r²SCAN+SOC single point with band energies (18 atoms, 3×3×3 k-mesh, with a search for the band edges over many further k-points): 3 s on one H100 GPU.", "Together these used 7.7 vCPU-minutes and 3 s of an H100."]}}